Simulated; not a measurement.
{"step": "Ir(EtCp)(cod)* + H* → Ir(cod)* + EtCpH*", "abbreviations": {"EtCpH": "1-ethylcyclopentadiene, C7H10", "EtCp": "ethylcyclopentadienyl, C7H9", "cod": "1,5-cyclooctadiene, C8H12"}, "face": "IrAl(110)", "about": "Part of a network of reactions for the thermal atomic layer deposition of IrAl on itself. The slab was cut from the crystal at rev-vdW-DF2's lattice (a = 3.006 Å), and is 6.5 Å thick, with its lowest 50% of atoms held and Al and Ir outermost. In rev-vdW-DF2 it had the lowest surface energy, by only 1 to 3%, of 8 endings of 5 low-index faces that aren't polar, each in its smallest cell, at chemical potentials midway between those of the film's equilibria with its two neighbouring solids. In rev-vdW-DF2's tests of this slab with Cl, CO and an adatom, a finer k-mesh than the energies' moved an energy of adsorption by up to 0.04 eV (2.2%), a wider cell (where the site was the same) by 0.02 eV (1.0%), and more held layers by 0.08 eV (4.1%), where the percentages are of those energies' mean size.", "method": "Plane-wave PAW DFT in our DFT code. rev-vdW-DF2 made the structures and vibrations, from starts that learned potentials proposed, and r²SCAN+rVV10, optB88-vdW and RPBE are single points on those structures. optB88-vdW is close kin to rev-vdW-DF2, so their agreement shows little, and RPBE has no dispersion, so it binds large fragments too weakly. A star marks what is adsorbed. Each fragment is alone in its cell on a clean face, where a film that grows is crowded and rough. Energies are electronic, with no zero-point energy unless they say so. The slab is Al56Ir56, with its lowest 56 atoms held, in a cell of 1.79 nm² by 27.5 Å, with a dipole correction. Its k-mesh is 2×2 shifted for structures and 2×2 shifted for energies, which are extrapolated from a Gaussian smearing of 0.2 eV. Each energy had a search for lower electronic states. rev-vdW-DF2's also tested for a magnet, and the other methods have spin only where it found one. Wavenumbers are with the slab held still, so by the reduced mass the stretch of a bond to one of its atoms is too low, by up to about half where that atom is much the lighter. Reactants and products are each at their lowest found, and apart, from runs that aren't among those timed here. For a metal complex that any cycle doses, a whole silane, H2, O2, O3 and N2O, that is only among the forms in which it lands from the gas. Atoms count as bonded within 1.22 times the sum of their covalent radii plus 0.1 Å, and hollows of different stacking aren't told apart.", "search": "The learned potential PET-MAD began 64 scans, and refined the lowest. Another learned potential climbed from 32 copies of the lowest tops. DFT tried 3 of the lowest paths, and a lower one may exist. Moves between sites and conformers are taken to be faster than the step. One calculator jumped between all these structures, which is the likely cause of any warning on its trajectory's energy.", "known_errors": ["Against 15 barriers of small molecules on Ru, Rh, Ir and NiAl, derived from measurements (three are those of functionals that match molecular beams, one of them RPBE), the mean absolute error was 0.41 eV (46% of the mean size) in rev-vdW-DF2, 0.50 (55%) in r²SCAN+rVV10, 0.35 (39%) in optB88-vdW and 0.16 (18%) in RPBE. On average rev-vdW-DF2 put the 7 from the gas 0.56 eV (77%) too low, the 5 splittings on the surface 0.29 eV (31%) too low and the 3 recombinations 0.28 eV (22%) too high. In rev-vdW-DF2, 29 differences between them of over 0.2 eV (0.87 on average) were 58% off, and 86% had the right sign. So rev-vdW-DF2 missed our pass mark (0.2 eV and 25%, with differences under 50% off and 85% right in sign). RPBE met it. Trends between faces are barely tested. No measured case had a halogen, a precursor or a large ligand, or was on Mo or a silicide.", "In all 26 whole reactions that were checked against tabulated enthalpies (of metal halides, carbonyls and RuO₄), all four methods put the way from the gaseous precursor to the film too far uphill, by a mean 1.6 to 1.9 eV a molecule (47% to 57% of the mean size). Their spread doesn't show this error, and how it's shared among the steps is unknown.", "A random 162 steps were searched again on PET-MAD alone, about three times as hard and from another seed. In rev-vdW-DF2 its top was over 0.1 eV lower (about 14% of a typical barrier) in 24, and that much higher in 11. Only 10 of the lower ones were converged saddles that lead to the products, and those were at most 0.5 eV lower.", "As a test of the program alone, VASP made r²SCAN+rVV10 single points on the same structures for 1099 steps of smaller fragments without spin. Its barriers differed from our DFT code's by a mean 0.004 eV (0.6% of their mean size), and by at most 0.03."], "outcome": "On the lowest proposed path DFT couldn't converge this step's saddle, so the barrier is only an estimate, which may be too high or too low. The top is no stationary point: DFT relaxed it with its reacting coordinates held where PET-MAD's path was highest, and with springs on any other bond within the adsorbate that was about to part. Its distances from the slab were held too, as a first relaxation slid away from that point or was otherwise unsound. ", "reaction_energy_eV": {"rev-vdW-DF2": -2.03, "r²SCAN+rVV10": -2.29, "optB88-vdW": -1.85, "RPBE": -1.37, "range": "0.92 eV, 49% of their mean size (0.44 eV without RPBE)", "signs": "agree"}, "in_rev-vdW-DF2": {"apart": {"Ir(EtCp)(cod)*": "no bond to the slab", "H*": "H to 1 Ir", "Ir(cod)*": "Ir to 2 Al and 2 Ir", "EtCpH*": "C to 1 Ir (×4)"}, "at_the_top": {"bonds_to_the_slab_Å": {"C14–Ir(s)": [2.27], "H38–Ir(s)": [1.62]}, "own_bonds_Å": {"C2–C6": 1.52, "C6–C9": 1.5, "C9–C10": 1.43, "C10–C12": 1.38, "C12–C14": 1.46, "Ir1–C16": 2.19, "C9–C16": 1.41, "C14–C16": 1.5, "Ir1–C18": 2.1, "Ir1–C20": 2.12, "C18–C20": 1.43, "C20–C22": 1.5, "C22–C25": 1.53, "Ir1–C28": 2.11, "C25–C28": 1.52, "Ir1–C30": 2.09, "C28–C30": 1.44, "C30–C32": 1.51, "C18–C35": 1.52, "C32–C35": 1.54}, "bader_charge_e": -0.06, "bader_charges_e": {"Ir1": 0.41, "C2": 0.01, "C6": 0.05, "C9": -0.01, "C10": -0.04, "C12": -0.05, "C14": -0.19, "C16": -0.32, "C18": -0.07, "C20": -0.08, "C22": 0.06, "C25": 0.05, "C28": -0.06, "C30": -0.06, "C32": 0.05, "C35": 0.05}, "work_function_eV": {"clean": 5.18, "with_it": 3.94}, "d_band_centre_of_the_bonded_atoms_when_clean_eV": -1.7, "largest_move_of_a_slab_atom_Å": 0.12, "wavenumbers_cm-1": "77i 8i 28 30 43 45 56 77 94 102 142 158 161 163 236 244 250 253 286 290 323 346 397 408 420 475 487 494 507 530 561 574 596 615 668 680 734 754 761 793 798 799 815 819 856 878 879 893 894 933 945 955 963 977 984 988 990 1036 1041 1053 1055 1066 1137 1143 1149 1164 1168 1189 1212 1214 1218 1227 1274 1282 1310 1311 1317 1326 1337 1342 1349 1386 1397 1400 1408 1422 1424 1426 1436 1439 1461 1476 2042 2705 2729 2830 2902 2909 2915 2927 2939 2946 2950 2957 2961 2962 2972 2977 2986 2994 3007 3019 3105 3122"}}, "notes": ["Ir(EtCp)(cod)* is taken as it lands from the gas, with no full bond from its Ir to the slab. A form with one may be much lower, and may be the one in which it lands on another face.", "Whatever has over nine atoms other than H is in a wider cell than the rest. Each energy is taken against its own cell's clean slab."], "run_times": ["a search for a fragment's poses with the learned potential PET-MAD (149 atoms): 1,250 s on 16 vCPUs (AMD EPYC).", "a search for a step's saddles with the learned potential PET-MAD (150 atoms): 6,492 s on 16 vCPUs (AMD EPYC).", "rev-vdW-DF2 search for a saddle and its ends in our DFT code, with the learned potential PET-MAD choosing the steps (150 atoms): 7,740 s on 16 vCPUs (AMD EPYC).", "rev-vdW-DF2 relaxation of a slab in our DFT code (112 atoms): 81 s on 16 vCPUs (AMD EPYC).", "rev-vdW-DF2 single point on a slab in our DFT code, with a search for lower electronic states, 3 runs (112 to 150 atoms): 55 to 534 s each on 16 vCPUs (AMD EPYC).", "r²SCAN+rVV10 single point on a slab in our DFT code, with a search for lower electronic states, 2 runs (112 to 150 atoms): 202 to 498 s each on 16 vCPUs (AMD EPYC, Intel Xeon).", "optB88-vdW single point on a slab in our DFT code, with a search for lower electronic states, 2 runs (112 to 150 atoms): 88 to 93 s each on 16 vCPUs (AMD EPYC).", "RPBE single point on a slab in our DFT code, with a search for lower electronic states, 2 runs (112 to 150 atoms): 48 to 135 s each on 16 vCPUs (AMD EPYC, Intel Xeon).", "searches for saddles and their ends with a learned potential, and not DFT (150 atoms): 60 s on one shared H100.", "rev-vdW-DF2 relaxation of a held top in our DFT code, with the learned potential PET-MAD choosing the steps (150 atoms): 170 s on 16 vCPUs (AMD EPYC).", "rev-vdW-DF2 force constants of an adsorbate by finite differences in our DFT code, 7 runs (150 atoms): 887 to 2,473 s each on 16 vCPUs (AMD EPYC, Intel Xeon)."]}